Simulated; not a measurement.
{"formula": "Cu2CdSnSe2S2", "space_group": "C2", "property": "self-trapping of a carrier as a small polaron", "of": {"carrier": "hole"}, "method": {"name": "r²SCAN supercell at one k-point, searched from several distortions in PBEsol, with the carrier's self-interaction avoided by taking its energy from an orbital of the distorted, neutral cell and its forces from a run with a twentieth of it", "program": "VASP 6.6.1, with our DFT code for the permittivities", "known_error": "In 34 cases in oxides and halides, of which only three were free holes, it agreed with measurement on whether a carrier traps itself."}, "notes": ["A starting distortion around a single atom was calculated for Cu, Se and S, and for no other element.", "Only a few of the crystal's bonds and sites were distorted, so a trap elsewhere isn't ruled out.", "The values leave out spin–orbit coupling.", "The remaining notes are on the crystal's structure and ground state.", "r²SCAN puts Cu's and Ag's filled d levels too high, so such a compound's gap is typically 0.6 to 1.1 eV too narrow, and can close."], "structure": {"cell": {"a": 12.514, "b": 5.706, "c": 5.722, "beta": 116.73}, "sites": [["Cu", "4c", 0.2497, 0, 0.7203], ["Cd", "2a", 0, 0.992, 0], ["Sn", "2b", 0, 0.5105, 0.5], ["Se", "4c", 0.143, 0.2598, 0.8858], ["S", "4c", 0.1374, 0.7453, 0.3945]], "relaxed_in": "r²SCAN", "starting_structure": "a calculated one from the Open Quantum Materials Database"}, "values": {"trapping_energy_eV": 0.0}, "ground_state": {"method": "r²SCAN", "program": "our DFT code", "energy_above_hull_meV_per_atom": 16, "magnetic_order": "none"}, "notes_on_the_results": {"notes": ["The supercell has 48 atoms, and its images lie 10.6 Å apart. In that cell, at one mean-value k-point, away from Γ, VASP relaxed six starting distortions with PBEsol, in which none bound the hole, and then the likeliest of them with r²SCAN. In r²SCAN, at that k-point, the undistorted cell's highest filled orbital is 64% on Cu, 17% on Se and 16% on S, counting only what lies within spheres about the atoms.", "No self-trapped hole was found. From the likeliest starting structure it spread too far to count as localised in both functionals, even when the forces that it exerts on the atoms were artificially increased. So the trapping energy is given as 0. A large polaron, wider than the cell, isn't ruled out."]}, "run_times": {"this_property": ["Our DFT code, r²SCAN single point (8 atoms, 48 k-points): 10 s on 4 vCPUs (AMD EPYC).", "Our DFT code, r²SCAN DFPT permittivity and Born charges with their ground state (8 atoms, 48 k-points): 2.9 min on 16 vCPUs (AMD EPYC).", "Our DFT code, r²SCAN DFPT Γ-point phonons with their ground state (8 atoms, 48 k-points): 16 min on 16 vCPUs (AMD EPYC)."]}}